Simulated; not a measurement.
{"formula": "CaAl9ZrO15(BO3)", "space_group": "P6_3/m", "property": "vacancy", "of": {"defect": "Zr vacancy", "charge": 0}, "method": {"name": "r²SCAN supercell, relaxed in a fixed cell", "program": "dft", "known_error": "In 25 pure metals the vacancy's energy was 0.3 eV from the measured one on average and up to 1.1 eV off, and five vacancies other than O's in compounds with a gap were 0.2 to 1.1 eV too low; no alloy or metallic compound was checked, and of magnetic compounds only two oxides, whose O vacancies were 0.3 and 0.9 eV too high."}, "notes": ["Only the neutral defect was calculated, though in a crystal with a gap a charged one may cost less.", "The remaining notes are on the crystal's structure and ground state.", "The gap in r²SCAN is typically 20 to 30% too narrow, by our tests."], "caution": "Some of these results are doubtful; see the notes after them.", "values": {"formation_energy_with_its_atom_put_in_its_element_eV": null, "element_as": null, "change_of_net_moment_muB": null}, "structure": {"cell": {"a": 8.723, "c": 8.463}, "sites": [["Ca", "2b", 0, 0, 0], ["Al", "6h", 0.005, 0.3371, 0.25], ["Al", "12i", 0.0182, 0.3614, 0.5782], ["Zr", "2c", "1/3", "2/3", 0.25], ["B", "2d", "2/3", "1/3", 0.25], ["O", "6h", 0.1098, 0.781, 0.25], ["O", "6h", 0.5525, 0.3987, 0.25], ["O", "12i", 0.1071, 0.8071, 0.5821], ["O", "12i", 0.118, 0.5229, 0.0927]], "relaxed_in": "r²SCAN", "starting_structure": "a calculated one from the Materials Project"}, "ground_state": {"method": "r²SCAN", "program": "dft", "energy_above_hull_meV_per_atom": 0, "magnetic_order": "none"}, "notes_on_the_results": {"notes": ["Those differ slightly, which adds to the error of any difference between the runs, and can by itself fail a check.", "Its energy isn't settled. Of the 66 atoms over 5.0 Å away, it moves 1 by more than the 0.5 Å that is allowed. The largest such move is Ca's 0.53 Å, so the supercell may be too small for it, or the crystal unstable. In a supercell of 120 atoms that repeats every 8.7 Å, the calculation gave 16.75 eV for the vacancy, against ω-Zr (space group P6/mmm, lower in r²SCAN than its usual form). A lone vacancy's energy in this crystal may be very different, so nothing here counts as a value. A learned potential (PET-OMat) gave DFT its first guess. Eight further starting structures for DFT had a new bond or two between the vacancy's anions, or one anion moved into the empty site. One of the second kind gave the lowest form.", "The remaining notes are on the crystal's structure and ground state.", "The crystal's relaxation began in space group P6_3 with 60 atoms in the primitive cell, and ended within 0.03 Å of the higher symmetry of space group P6_3/m."]}, "run_times": {"this_property": ["The learned potential PET-OMat, relaxations of a supercell with a vacancy (119 atoms, 1 defect position): 93 s on 16 vCPUs (Intel Xeon).", "r²SCAN relaxation in a fixed cell, 17 runs (18 k-points): from 63 s (119 atoms, 7 steps) to 6.4 min (119 atoms, spin-polarised, 13 steps) on 16 vCPUs (AMD EPYC), summing to 41 min.", "r²SCAN single point, 24 runs: from 10 s (60 atoms, 36 k-points) to 2.7 min (119 atoms, 18 k-points, spin-polarised) on 16 vCPUs (AMD EPYC), summing to 37 min.", "r²SCAN single point, 4 runs (119 atoms, 18 k-points, spin-polarised): 6.5 to 7.8 min each on 16 vCPUs, summing to 28 min.", "Together these used 29 vCPU-hours.", "Its runs, timed or not, include those on the perfect crystal, but not any shared ones behind its element's energy."]}}